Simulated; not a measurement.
{"series": "Responses to fields and strains: Hf0.5Zr0.5O2 with 2 Sr on cation sites and 2 anion vacancies, in a cell of 32 formula units, as a (001) film", "what_changes": "the strain", "about": "These values are gathered from the members' own records, and the series may have further members that aren't given here. A pair of members is compared in the methods that have both. The methods disagree on it if two put it in opposite orders, each by more than any stated margin, and it's otherwise too close to tell if one is within that margin. Signs are counted likewise. A percentage is null where the mean size is within the margin. Agreement between methods doesn't show that they're right.", "quantities": [{"quantity": "the polar phase's static permittivity normal to the film", "methods_and_checks": ["DFT, for one domain at 0 K, from structures that the learned potential PET-MAD proposed. Each functional has its own relaxations. Against measurements, the static permittivity of stress-free cells in r²SCAN+rVV10 had errors of −31 to +145% (8 values) in HfO2 and its alloys and −11 to +27% (6 values) in ZrO2 and its alloys."], "members": [{"member": "-2%", "r²SCAN+rVV10": 25.1, "r²SCAN": 25.5, "PBEsol": 25.9, "LDA": 25.4}, {"member": "0%", "r²SCAN+rVV10": 25.4, "r²SCAN": 26.2, "PBEsol": 26.3, "LDA": 25.0}, {"member": "2%", "r²SCAN+rVV10": 27.3, "r²SCAN": 28.7, "PBEsol": 28.3, "LDA": 26.1}], "agreement": {"margin": 0.3, "all methods": {"on_each_member's_sign": {"agree": 3, "disagree": 0}, "on_each_pair's_order": {"agree": 2, "disagree": 1}}, "r²SCAN against r²SCAN+rVV10": {"on_each_member's_sign": {"agree": 3, "disagree": 0}, "on_each_pair's_order": {"agree": 2, "disagree": 0, "too_close_to_tell": 1}, "mean_difference": 0.867, "mean_absolute_difference_as_percent_of_the_mean_size": 3.3, "mean_absolute_difference_in_changes_between_members_as_percent_of_their_mean_size": 45.5}, "PBEsol against r²SCAN+rVV10": {"on_each_member's_sign": {"agree": 3, "disagree": 0}, "on_each_pair's_order": {"agree": 2, "disagree": 0, "too_close_to_tell": 1}, "mean_difference": 0.9, "mean_absolute_difference_as_percent_of_the_mean_size": 3.5, "mean_absolute_difference_in_changes_between_members_as_percent_of_their_mean_size": 9.1}, "LDA against r²SCAN+rVV10": {"on_each_member's_sign": {"agree": 3, "disagree": 0}, "on_each_pair's_order": {"agree": 2, "disagree": 0, "too_close_to_tell": 1}, "mean_difference": -0.433, "mean_absolute_difference_as_percent_of_the_mean_size": 2.4, "mean_absolute_difference_in_changes_between_members_as_percent_of_their_mean_size": 68.2}}}, {"quantity": "the polar phase's e33, in C/m²", "methods_and_checks": ["DFT, for one domain at 0 K, from structures that the learned potential PET-MAD proposed. Each functional has its own relaxations. Signs are for an axis along the polarisation, as counted from the fluorite structure. This quantity wasn't checked against measurements in HfO2 or ZrO2."], "members": [{"member": "-2%", "r²SCAN": -0.79, "PBEsol": -0.93, "LDA": -1.29}, {"member": "0%", "r²SCAN": -1.29, "PBEsol": -1.35, "LDA": -1.59}, {"member": "2%", "r²SCAN": -1.97, "PBEsol": -1.89, "LDA": -2.0}]}, {"quantity": "the polar phase's d33 with its plane clamped, in pm/V", "methods_and_checks": ["DFT, for one domain at 0 K, from structures that the learned potential PET-MAD proposed. Each functional has its own relaxations. Signs are for an axis along the polarisation, as counted from the fluorite structure. This quantity wasn't checked against measurements in HfO2 or ZrO2."], "members": [{"member": "-2%", "r²SCAN": -2.15, "PBEsol": -2.61, "LDA": -3.46}, {"member": "0%", "r²SCAN": -3.72, "PBEsol": -4.03, "LDA": -4.55}, {"member": "2%", "r²SCAN": -6.31, "PBEsol": -6.2}]}, {"quantity": "the monoclinic phase's static permittivity normal to the film, with its long axis (when stress-free) along the film's normal and its twofold axis in the film's plane", "methods_and_checks": ["DFT, for one domain at 0 K, from structures that the learned potential PET-MAD proposed. Each functional has its own relaxations. Against measurements, the static permittivity of stress-free cells in r²SCAN+rVV10 had errors of −31 to +145% (8 values) in HfO2 and its alloys and −11 to +27% (6 values) in ZrO2 and its alloys."], "members": [{"member": "-2%", "r²SCAN+rVV10": 15.8, "r²SCAN": 16.0, "PBEsol": 16.3, "LDA": 15.4}, {"member": "0%", "r²SCAN+rVV10": 16.0, "r²SCAN": 16.4, "PBEsol": 16.6, "LDA": 15.6}], "agreement": {"margin": 0.2, "all methods": {"on_each_member's_sign": {"agree": 2, "disagree": 0}, "on_each_pair's_order": {"agree": 0, "disagree": 0, "too_close_to_tell": 1}}, "r²SCAN against r²SCAN+rVV10": {"on_each_member's_sign": {"agree": 2, "disagree": 0}, "on_each_pair's_order": {"agree": 0, "disagree": 0, "too_close_to_tell": 1}, "mean_difference": 0.3, "mean_absolute_difference_as_percent_of_the_mean_size": 1.9, "mean_absolute_difference_in_changes_between_members_as_percent_of_their_mean_size": null}, "PBEsol against r²SCAN+rVV10": {"on_each_member's_sign": {"agree": 2, "disagree": 0}, "on_each_pair's_order": {"agree": 0, "disagree": 0, "too_close_to_tell": 1}, "mean_difference": 0.55, "mean_absolute_difference_as_percent_of_the_mean_size": 3.5, "mean_absolute_difference_in_changes_between_members_as_percent_of_their_mean_size": null}, "LDA against r²SCAN+rVV10": {"on_each_member's_sign": {"agree": 2, "disagree": 0}, "on_each_pair's_order": {"agree": 0, "disagree": 0, "too_close_to_tell": 1}, "mean_difference": -0.4, "mean_absolute_difference_as_percent_of_the_mean_size": 2.5, "mean_absolute_difference_in_changes_between_members_as_percent_of_their_mean_size": null}}}, {"quantity": "the tetragonal phase's static permittivity normal to the film, with its fourfold axis in the film's plane", "methods_and_checks": ["DFT, for one domain at 0 K, from structures that the learned potential PET-MAD proposed. Each functional has its own relaxations. Against measurements, the static permittivity of stress-free cells in r²SCAN+rVV10 had errors of −31 to +145% (8 values) in HfO2 and its alloys and −11 to +27% (6 values) in ZrO2 and its alloys."], "members": [{"member": "0%", "note": "In every method the tetragonal cell has distorted with the cell's own period, and only 36% of the Hf and Zr that could have eight bonds keep them. That can halve its permittivity.", "r²SCAN+rVV10": 35.1, "r²SCAN": 35.4, "PBEsol": 36.3, "LDA": 33.6}, {"member": "2%", "note": "In every method the tetragonal cell has distorted with the cell's own period, and only 27% of the Hf and Zr that could have eight bonds keep them. That can halve its permittivity.", "r²SCAN+rVV10": 35.6, "r²SCAN": 38.4, "PBEsol": 38.5, "LDA": 33.7}], "agreement": {"margin": 0.3, "all methods": {"on_each_member's_sign": {"agree": 2, "disagree": 0}, "on_each_pair's_order": {"agree": 0, "disagree": 0, "too_close_to_tell": 1}}, "r²SCAN against r²SCAN+rVV10": {"on_each_member's_sign": {"agree": 2, "disagree": 0}, "on_each_pair's_order": {"agree": 1, "disagree": 0}, "mean_difference": 1.55, "mean_absolute_difference_as_percent_of_the_mean_size": 4.4, "mean_absolute_difference_in_changes_between_members_as_percent_of_their_mean_size": 500.0}, "PBEsol against r²SCAN+rVV10": {"on_each_member's_sign": {"agree": 2, "disagree": 0}, "on_each_pair's_order": {"agree": 1, "disagree": 0}, "mean_difference": 2.05, "mean_absolute_difference_as_percent_of_the_mean_size": 5.8, "mean_absolute_difference_in_changes_between_members_as_percent_of_their_mean_size": 340.0}, "LDA against r²SCAN+rVV10": {"on_each_member's_sign": {"agree": 2, "disagree": 0}, "on_each_pair's_order": {"agree": 0, "disagree": 0, "too_close_to_tell": 1}, "mean_difference": -1.7, "mean_absolute_difference_as_percent_of_the_mean_size": 4.8, "mean_absolute_difference_in_changes_between_members_as_percent_of_their_mean_size": 80.0}}}]}